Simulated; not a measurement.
{"formula": "Au2GaSn8", "space_group": "C2/m", "property": "orbital make-up of the electronic states", "method": {"name": "r²SCAN, with Löwdin's projections of the states", "program": "our DFT code", "known_error": "In our tests on 61 crystals, our DFT code and VASP agreed within 0.05 eV on a centre and 1 point on a share nine times in ten, but another choice of orbitals often changes a share by 10 to 60% of itself, and typically moves a centre by 0.1 eV, or by 0.3 for an early metal's d and 0.7 for a metal's p."}, "notes": ["Our DFT code projects the states on free atoms' orbitals, made orthogonal by Löwdin's method, and our own script averages over energy, so counts and shares are approximate.", "A shell's centre is the mean energy of the middle 80% of its filled states, over all its element's atoms, and its marks are the means around their 10% and 90% points. Its count includes its share of the bonds, so a formally empty shell has one too.", "Energies are from the Fermi level, and states are counted down to −12 eV, or −17 for Ga 4s, Ga 4p, Sn 5s and Sn 5p. A shell may have gaps between its marks, so its centre is a mean and needn't be a level. Weight in a distant band can pull a mark far out, and the centre too.", "Densities of states are of both spins, and are converged to about 5%, except beside narrow peaks and in dips. Those at the Fermi level are averaged over about 0.1 eV, so beside a steep edge they take in its tail.", "The rest of the states lies in shells that aren't named, such as most elements' outer s, or in no orbital, as between the atoms. Most metals' empty p shells aren't projected on, so their neighbours' counts and shares take in part of that weight.", "These states are calculated without spin–orbit coupling, which would split Au 5d and Sn 5p.", "The remaining notes are on the crystal's structure and ground state.", "r²SCAN puts grey tin, the reference for Sn, about 0.1 eV per atom too far below white tin, the metal (against the real difference in Mehl et al., arXiv:2010.07168). So a metal's formation energy can be about 0.1 eV too high for each Sn atom, as our fit to measured intermetallics also finds, with a wide scatter. That changes its energy above the hull only where elemental Sn is a competing phase."], "caution": "The crystal's structure or ground state is in some doubt; see the notes after the results.", "values": {"filled_shells": {"Au 5d": {"electrons_per_atom": 9.6, "centre_eV": -5.29, "lower_mark_eV": -6.6, "upper_mark_eV": -3.9}, "Ga 4s": {"electrons_per_atom": 1.3, "centre_eV": -6.27, "lower_mark_eV": -10.3, "upper_mark_eV": -1.8}, "Ga 4p": {"electrons_per_atom": 2.1, "centre_eV": -4.41, "lower_mark_eV": -9.0, "upper_mark_eV": -0.9}, "Sn 5s": {"electrons_per_atom": 1.6, "centre_eV": -6.88, "lower_mark_eV": -9.9, "upper_mark_eV": -2.0}, "Sn 5p": {"electrons_per_atom": 2.4, "centre_eV": -3.29, "lower_mark_eV": -8.0, "upper_mark_eV": -0.6}}, "states_at_the_fermi_level_per_eV_per_atom": 0.4, "mean_states_per_eV_per_atom_in_ranges_from_the_fermi_level": {"−1.5 to 0 eV": 0.44, "−0.3 to 0 eV": 0.39, "0 to 0.3 eV": 0.44, "0 to 1.5 eV": 0.44}, "shares_at_the_fermi_level_percent": {"Sn 5p": 69, "Sn 5s": 15, "Ga 4p": 4, "Au 5d": 4, "Ga 4s": 2, "the rest": 6}, "states_at_the_fermi_level_per_eV_per_atom_of_its_element": {"Au 5d": 0.09, "Ga 4s": 0.077, "Ga 4p": 0.19, "Sn 5s": 0.079, "Sn 5p": 0.38}}, "structure": {"cell": {"a": 17.226, "b": 4.311, "c": 7.852, "beta": 80.41}, "sites": [["Au", "4i", 0.2868, 0, 0.2361], ["Ga", "2a", 0, 0, 0], ["Sn", "4i", 0.0693, 0, 0.3489], ["Sn", "4i", 0.1752, 0, 0.9888], ["Sn", "4i", 0.3074, 0, 0.5857], ["Sn", "4i", 0.4515, 0, 0.227]], "relaxed_in": "r²SCAN", "starting_structure": "a calculated one from the Alexandria database"}, "ground_state": {"method": "r²SCAN", "program": "our DFT code", "energy_above_hull_meV_per_atom": 126, "magnetic_order": "none"}, "notes_on_the_results": {"notes": ["Within 1.5 eV of the Fermi level the density of states, per eV and atom and averaged over about 0.1 eV, is highest (0.52) at −1.20 eV. Within 1.5 eV of the Fermi level it is lowest (0.39) at −0.20 eV.", "The remaining notes are on the crystal's structure and ground state.", "The crystal's relaxation moved far from the starting structure."]}, "run_times": {"this_property": ["Our DFT code, r²SCAN single point with density of states (11 atoms, 405 k-points, 2,304-point k-mesh for the density of states): 53 s on 16 vCPUs (AMD EPYC)."]}}